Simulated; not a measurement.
{"series": "Defects on O's site in BeO, at a charge of +1, as scatterers of heat", "what_changes": "the guest", "about": "These values are gathered from the members' own records, and the series may have further members that aren't given here. A pair of members is compared in the methods that have both. The methods disagree on it if two put it in opposite orders, each by more than any stated margin, and it's otherwise too close to tell if one is within that margin. Signs are counted likewise. A percentage is null where the mean size is within the margin. Agreement between methods doesn't show that they're right.", "quantities": [{"quantity": "the thermal resistivity that 1e20 defects per cm³ add at 300 K, in m K/kW", "methods_and_checks": ["Each value is from VASP's force constants in that method, our T-matrix for one defect, and phono3py's Boltzmann equation, with our own sum over the three lowest branches. HSE06 and PBEsol take part of their force constants from r²SCAN, so the three aren't independent. Scattering by free carriers is left out, and for dopants that give them the measured added resistivity is typically four times r²SCAN's. For other impurities r²SCAN's is typically off by a factor of 1.6, either way. Both missed our pass mark of 1.5. Defects nearly always lower the conductivity, so the tally of signs says little here."], "members": [{"member": "H", "r²SCAN": 2.54, "HSE06": 2.38, "PBEsol": 2.28}, {"member": "F", "r²SCAN": 1.46, "HSE06": 1.4, "PBEsol": 1.36}, {"member": "Cl", "r²SCAN": 2.44, "HSE06": 2.33, "PBEsol": 2.32}], "agreement": {"all methods": {"on_each_member's_sign": {"agree": 3, "disagree": 0}, "on_each_pair's_order": {"agree": 2, "disagree": 1}}, "HSE06 against r²SCAN": {"on_each_member's_sign": {"agree": 3, "disagree": 0}, "on_each_pair's_order": {"agree": 3, "disagree": 0}, "mean_difference": -0.11, "mean_absolute_difference_as_percent_of_the_mean_size": 5.1, "mean_absolute_difference_in_changes_between_members_as_percent_of_their_mean_size": 9.3}, "PBEsol against r²SCAN": {"on_each_member's_sign": {"agree": 3, "disagree": 0}, "on_each_pair's_order": {"agree": 2, "disagree": 1}, "mean_difference": -0.16, "mean_absolute_difference_as_percent_of_the_mean_size": 7.5, "mean_absolute_difference_in_changes_between_members_as_percent_of_their_mean_size": 14.8}}}, {"quantity": "the fall in the conductivity, as a mean over directions, at 300 K with 1e20 defects per cm³, in per cent", "methods_and_checks": ["Each value is from VASP's force constants in that method, our T-matrix for one defect, and phono3py's Boltzmann equation, with our own sum over the three lowest branches. HSE06 and PBEsol take part of their force constants from r²SCAN, so the three aren't independent. Scattering by free carriers is left out, and for dopants that give them the measured added resistivity is typically four times r²SCAN's. For other impurities r²SCAN's is typically off by a factor of 1.6, either way. Both missed our pass mark of 1.5. Defects nearly always lower the conductivity, so the tally of signs says little here."], "members": [{"member": "H", "r²SCAN": 46.9, "HSE06": 47.3, "PBEsol": 45.5}, {"member": "F", "r²SCAN": 33.7, "HSE06": 34.5, "PBEsol": 33.3}, {"member": "Cl", "r²SCAN": 45.9, "HSE06": 46.8, "PBEsol": 45.9}], "agreement": {"margin": 1.0, "all methods": {"on_each_member's_sign": {"agree": 3, "disagree": 0}, "on_each_pair's_order": {"agree": 2, "disagree": 0, "too_close_to_tell": 1}}, "HSE06 against r²SCAN": {"on_each_member's_sign": {"agree": 3, "disagree": 0}, "on_each_pair's_order": {"agree": 2, "disagree": 0, "too_close_to_tell": 1}, "mean_difference": 0.7, "mean_absolute_difference_as_percent_of_the_mean_size": 1.7, "mean_absolute_difference_in_changes_between_members_as_percent_of_their_mean_size": 3.8}, "PBEsol against r²SCAN": {"on_each_member's_sign": {"agree": 3, "disagree": 0}, "on_each_pair's_order": {"agree": 2, "disagree": 0, "too_close_to_tell": 1}, "mean_difference": -0.6, "mean_absolute_difference_as_percent_of_the_mean_size": 1.4, "mean_absolute_difference_in_changes_between_members_as_percent_of_their_mean_size": 10.6}}}, {"quantity": "the guest's mean stiffness against being moved alone, as a change in per cent from that of the atom that it replaces", "methods_and_checks": ["Each value is from VASP's force constants in that method, our T-matrix for one defect, and phono3py's Boltzmann equation, with our own sum over the three lowest branches. HSE06 and PBEsol take part of their force constants from r²SCAN, so the three aren't independent. Scattering by free carriers is left out, and for dopants that give them the measured added resistivity is typically four times r²SCAN's. For other impurities r²SCAN's is typically off by a factor of 1.6, either way. Both missed our pass mark of 1.5."], "members": [{"member": "H", "r²SCAN": -79.0, "HSE06": -80.0, "PBEsol": -80.0}, {"member": "F", "r²SCAN": -59.0, "HSE06": -61.0, "PBEsol": -60.0}, {"member": "Cl", "r²SCAN": -12.0, "HSE06": -14.0, "PBEsol": -14.0}], "agreement": {"margin": 2.0, "all methods": {"on_each_member's_sign": {"agree": 3, "disagree": 0}, "on_each_pair's_order": {"agree": 3, "disagree": 0}}, "HSE06 against r²SCAN": {"on_each_member's_sign": {"agree": 3, "disagree": 0}, "on_each_pair's_order": {"agree": 3, "disagree": 0}, "mean_difference": -1.67, "mean_absolute_difference_as_percent_of_the_mean_size": 3.3, "mean_absolute_difference_in_changes_between_members_as_percent_of_their_mean_size": 1.5}, "PBEsol against r²SCAN": {"on_each_member's_sign": {"agree": 3, "disagree": 0}, "on_each_pair's_order": {"agree": 3, "disagree": 0}, "mean_difference": -1.33, "mean_absolute_difference_as_percent_of_the_mean_size": 2.7, "mean_absolute_difference_in_changes_between_members_as_percent_of_their_mean_size": 1.5}}}]}